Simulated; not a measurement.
{"formula": "Cu3Mn3Se8", "space_group": "R-3m", "property": "plasma frequency and Fermi velocity", "method": {"name": "r²SCAN", "program": "The DFT code and BoltzTraP2 26.3.1", "known_error": "In our tests on 28 metals, its plasma frequencies missed the measured ones by 13% in the median and were mostly too high, most of all in the magnets Fe and FeSn, at 1.7 and 2.6 times the measured."}, "notes": ["BoltzTraP2 interpolated the bands from 231 irreducible k-points. The sums over the Fermi surface are at 300 K, without spin–orbit coupling. The plasma frequency is Drude's, unscreened. All electrons are taken to have one mean free path λ, which isn't calculated. Correlations that make electrons heavier are left out.", "These are the figures of the magnetic order that is given, and can change much with that order.", "The remaining notes are on the crystal's structure and ground state.", "Without a U, r²SCAN can turn an insulating sulfide or selenide with moments into a metal, as r²SCAN did GaV₄S₈ in our tests, though most such metals had no gap in HSE06 either.", "r²SCAN can give a metal moments that are too large, or that the real one lacks, and can choose the wrong order."], "values": {"plasma_frequency_eV": 2.74, "rms_fermi_velocity_1e5_m_per_s": 3.07, "resistivity_times_mean_free_path_1e-16_ohm_m2": 22.2, "lowest_plasma_frequency_eV": 2.71, "highest_plasma_frequency_eV": 2.75, "resistivity_times_mean_free_path_along_best_axis_1e-16_ohm_m2": 21.5, "resistivity_times_mean_free_path_along_worst_axis_1e-16_ohm_m2": 23.6, "spin_polarisation_of_current_percent": 51}, "structure": {"cell": {"a": 7.332, "c": 18.035}, "sites": [["Cu", "3a", 0, 0, 0], ["Cu", "6c", 0, 0, 0.3784], ["Mn", "9d", 0.5, 0, 0.5], ["Se", "6c", 0, 0, 0.2448], ["Se", "18h", 0.1563, 0.8437, 0.0865]], "relaxed_in": "r²SCAN", "starting_structure": "a calculated one from the Alexandria database"}, "ground_state": {"method": "r²SCAN", "program": "dft", "energy_above_hull_meV_per_atom": 27, "magnetic_order": "ferromagnetic"}, "notes_on_the_results": {"notes": ["The plasma frequency is 2.75 eV in the ab plane and 2.71 along c, with a root mean square of 2.74.", "The resistivity times λ is 21.5 × 10⁻¹⁶ Ω m² in the ab plane and 23.6 along c, with a harmonic mean of 22.2.", "The mean plasma frequency is 2.38 eV for the majority spin and 1.35 eV for the minority spin, which add in squares. In these sums the two spins have 0.41 and 0.20 states per eV and atom, with root-mean-square velocities of 3.25 and 2.64 × 10⁵ m/s. With one relaxation time, the current's spin polarisation is 51%, in favour of the majority spin."]}, "run_times": {"this_property": ["r²SCAN single point with band energies, 5 runs (14 atoms, 400 k-points, spin-polarised): from 29 s (bands at 40 k-points) to 94 s (bands at 320 k-points) on 16 vCPUs (AMD EPYC), summing to 4.5 min.", "BoltzTraP2, band interpolation and Boltzmann transport, 3 runs (14 atoms, 14 bands): from 4 s (40 irreducible k-points) to 5 s (231 irreducible k-points) on 4 vCPUs (AMD EPYC), summing to 13 s.", "Together these used 74 vCPU-minutes."]}}